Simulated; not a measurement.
{"formula": "Y3BiO3", "space_group": "C2/m", "property": "point defect", "of": {"defect": "F on O's site", "site": ["O", "4i", 0.3108, 0, 0.5922]}, "method": {"name": "r²SCAN supercell at one k-point, searched from several starting structures in PBEsol, relaxed in VASP, given its energies by single points in our DFT code, corrected for its size, and set against HSE06's band edges", "program": "VASP 6.6.1 for the supercells' structures, with our DFT code for their energies, our DFT code for the band edges and the permittivity, and pydefect 0.10.1 for the correction", "known_error": "Twenty donors' levels were 0.15 eV from measured ones on average, but the seven deeper than 0.1 eV were 0.4 off and the worst 1.4; formation energies were 0.5 eV off for Schottky and Frenkel pairs, nearly all in halides, and a like calculation of neutral oxygen vacancies was 0.8 eV off. All those tests but the oxygen vacancies' had VASP's energies for the supercells, and not our DFT code's. The cells weren't relaxed again in our DFT code, which would usually change the energies only slightly."}, "notes": ["F₂ and O₂ are taken as no richer than at 1000 K and 1 bar, and all else is at 0 K.", "Only the nearest neighbours are listed, so longer bonds may be left out."], "caution": "Some of these results are doubtful; see the notes after them.", "structure": {"cell": {"a": 13.114, "b": 3.897, "c": 11.737, "beta": 118.43}, "sites": [["Y", "4i", 0.1221, 0, 0.4403], ["Y", "4i", 0.1291, 0, 0.9038], ["Y", "4i", 0.3459, 0, 0.795], ["Bi", "4i", 0.3815, 0, 0.3197], ["O", "4i", 0.0623, 0, 0.1911], ["O", "4i", 0.3108, 0, 0.5922], ["O", "4i", 0.3374, 0, 0.9857]], "relaxed_in": "r²SCAN", "starting_structure": "a guess, made by putting other elements into another crystal's structure, and relaxing or resizing it with learned potentials"}, "values": {"host_band_gap_eV": 0.71, "stable_charges": [1, -1], "further_charges_may_be_stable": true, "transition_levels": [{"charges": "+1/-1", "above_valence_band_eV": 0.24, "below_conduction_band_eV": 0.47}], "formation_energy_with_fermi_level_at_valence_band_top_eV": {"+1": 0.41, "-1": 0.89}, "formation_energy_with_fermi_level_in_mid_gap_eV": 0.53, "growth_for_these_energies": {"favours_the_defect": "most", "chemical_potentials_from_elements_at_0_K_eV": {"F": -6.15, "O": -6.4}, "in_equilibrium_with": ["the phases into which the crystal would decompose, in its place", "solid YBi from the Materials Project", "solid Y₂O₃ from the Materials Project", "solid Y₅Bi₃ from the Materials Project", "solid YOF from the Materials Project"]}}, "ground_state": {"method": "r²SCAN", "program": "our DFT code", "energy_above_hull_meV_per_atom": 36, "magnetic_order": "none"}, "notes_on_the_results": {"notes": ["Charges from +1 to −1 were calculated, in a supercell of 70 atoms whose images lie 11.7 Å apart. There, at one mean-value k-point, away from Γ, VASP relaxed 13 defect structures with PBEsol, and then, with r²SCAN, the best at each charge that the defect held. A relaxation stops, often at its first step in the second functional, once it is predicted to gain under 4 meV more in the first or 8 meV in the second, and that gain is counted. One that runs out of steps may have up to 50 meV left. The size correction (after Kumagai and Oba) uses a static permittivity of 21 to 29 by axis. Of three sites it is on the one that is lowest at a charge of +1, by 0.11 and 0.24 eV in PBEsol. Its other charges were started only there, and on another site its levels may differ.", "Aligned by the mean electrostatic potential, HSE06's valence-band top lies 0.10 eV below r²SCAN's, and its conduction-band bottom 0.16 eV above r²SCAN's, whose gap is 0.45 eV with the supercell's settings. These values leave out spin–orbit coupling, which hardly changes the ground state's gap. Unless it is said below, a deep level stays put while those edges move, so its depth changes by that edge's shift.", "The formation energies and levels are from single points in our DFT code with r²SCAN, at the same k-point, on the structures that VASP relaxed: the perfect cell's and the defect's at charges of +1 and −1. The elements' energies are our DFT code's too, as the chemical potentials are. The structures, the spins and the orbitals that decide which states count are VASP's. So are r²SCAN's own gap and band edges above.", "The level (+1/−1) is where those two charges cross, but the charge 0 may be stable between them, since not every starting structure settled in the search for a distortion that traps its hole. The charge of +1 may not be stable at all, since the state at a charge of 0 may lie lower.", "At a charge of +1, it has 4 Y at 2.31 to 2.42 Å and 2 O at 2.73 Å, where O had 4 Y at 2.20 to 2.26 Å and 2 O at 2.78 Å. At a charge of −1, it has 4 Y at 2.33 to 2.41 Å and 3 O at 2.72 to 2.76 Å, where O had 4 Y at 2.20 to 2.26 Å and 2 O at 2.78 Å.", "These energies put the crystal 36 meV per atom above its competing phases of other formulas, so it is taken as level with them, which narrows the chemical potentials' range or fixes them.", "Not every starting structure settled in the search for a distortion that traps a hole at a charge of −1, so a lower state at a charge of 0 may have been missed.", "These further numbers aren't settled. With a calculated band mass of 0.3 free-electron masses, a hydrogen-like model would bind the hole at a charge of 0 by under 0.01 eV.", "The remaining notes are on the crystal's structure and ground state.", "In r²SCAN, a gap as narrow as this crystal's is often half the real one, or less."]}, "run_times": {"this_property": ["Our DFT code, r²SCAN single point (14 atoms, 36 k-points): 9 s on 4 vCPUs (AMD EPYC).", "Our DFT code, HSE06 single point with band energies, 2 runs (14 atoms, 81 k-points): 3.1 min (bands at 3 k-points) and 4.1 min (bands at 1 k-point) on 16 vCPUs (AMD EPYC).", "Our DFT code, r²SCAN single point with band energies (14 atoms, 100 k-points, bands at 4 k-points): 19 s on 4 vCPUs (AMD EPYC).", "Our DFT code, r²SCAN DFPT Γ-point phonons, permittivity and Born charges with their ground state (14 atoms, 108 k-points, 192-point k-mesh for the density and further k-points of its own for the field's response): 4.4 min on 16 vCPUs (AMD EPYC).", "pydefect, finite-size charge corrections, 12 runs: 2 to 3 s each on 4 vCPUs (AMD EPYC), summing to 28 s.", "Our DFT code, r²SCAN single point, 3 runs (70 atoms, 1 k-point): from 22 s to 37 s (charged cell) on 4 vCPUs (Intel Xeon), summing to 93 s.", "Its runs, timed or not, include those on the perfect crystal, and any on an element, but not those behind its hull of competing phases."]}}